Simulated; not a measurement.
{"formula": "FeVSe4", "space_group": "Cm", "property": "one free layer's structure and bands, and the energy to peel it off the crystal", "method": {"name": "r²SCAN+rVV10", "program": "dft", "known_error": "Layers with moments or a Hubbard U are all but untested against measurement, and in our tests of r²SCAN+rVV10 on others its exfoliation energies lay within the wide scatter of measurements for three crystals and 35% under the one measurement for a fourth, and of gapless layers only graphene has been compared, whose work function it put 0.3 eV too low."}, "notes": ["The layer is polar, so its work functions are for its lower face and then its upper one, by the heights in its structure.", "The layer's values leave out spin–orbit coupling.", "The free layer keeps the order of spins that it has within the crystal, and no other was tried.", "r²SCAN can give a metal moments that the real one lacks, so the layer's may be false, and so may the bands that it has with them.", "The shortest contact between the crystal's layers is Se–Se.", "The layer was relaxed with about 14 Å of vacuum between its images, keeping its symmetry, and wasn't tested for distortions or unstable vibrations. Its cell is converged to about 0.3% by its stress, with any steps made between relaxations in fixed cells.", "The space group and the ground state are the bulk crystal's, as are the sizes of the errors in the later notes, though their warnings about the method hold for the layer too.", "The remaining notes are on the crystal's structure and ground state.", "Without a U, r²SCAN+rVV10 can turn an insulating sulfide or selenide with moments into a metal, as r²SCAN did GaV₄S₈ in our tests, though most such metals had no gap in HSE06 either.", "r²SCAN+rVV10 can give a metal moments that are too large, or that the real one lacks, and can choose the wrong order."], "caution": "Some of these results are doubtful; see the notes after them.", "structure": {"free_layer": {"layer_group_in_its_standard_setting": "pm11", "cell": {"a": 3.303, "b": 5.765, "gamma": 90.0}, "columns": ["element", "x", "y", "height_Å", "moment_within_its_sphere_μB"], "atoms": [["Fe", 0.0, 0.0634, 0.075, 1.75], ["V", 0.5, 0.6569, -0.044, -0.75], ["Se", 0.0, 0.7786, -1.677, 0.04], ["Se", 0.5, 0.2672, -1.259, -0.05], ["Se", 0.0, 0.4268, 1.338, -0.03], ["Se", 0.5, 0.9387, 1.677, 0.03]], "relaxed_in": "r²SCAN+rVV10"}, "bulk_crystal": {"cell": {"a": 12.999, "b": 3.359, "c": 5.803, "beta": 112.02}, "sites": [["Fe", "2a", 0, 0, 0], ["V", "2a", 0.4899, 0, 0.5878], ["Se", "2a", 0.1, 0, 0.4524], ["Se", "2a", 0.3926, 0, 0.1125], ["Se", "2a", 0.6322, 0, 0.987], ["Se", "2a", 0.8555, 0, 0.5949]], "relaxed_in": "r²SCAN+rVV10", "starting_structure": "a guess, made by putting other elements into another crystal's structure, and relaxing or resizing it with learned potentials"}}, "values": {"exfoliation_energy_meV_per_Å2": 21.9, "exfoliation_energy_meV_per_atom": 71, "layer_band_gap_eV": 0.0, "layer_states_at_fermi_level_per_eV_per_atom": 0.18, "layer_band_overlap_eV": 0.56, "layer_work_function_eV": [5.23, 5.21], "layer_step_in_vacuum_level_eV": 0.02, "layer_magnetic_order": "ferrimagnetic", "layer_net_moment_μB_per_formula_unit": 0.8, "layer_thickness_between_outermost_nuclei_Å": 3.35, "layer_strain_when_freed_percent": {"least": -1.7, "greatest": -0.7}, "layer_spacing_in_the_crystal_Å": 6.03, "shortest_contact_between_layers_Å": 3.53}, "ground_state": {"method": "r²SCAN+rVV10", "program": "dft", "energy_above_hull_meV_per_atom": 45, "magnetic_order": "ferrimagnetic", "kind_of_order_is_decided_in_this_method": false}, "notes_on_the_results": {"notes": ["The layer's bands overlap only slightly, and the method makes gaps too narrow, so the real layer may have one.", "The remaining notes are on the crystal's structure and ground state.", "The magnetic order is undecided, since the lowest states are too close to rank with confidence."]}, "run_times": {"this_property": ["r²SCAN+rVV10 single point, 10 runs (6 atoms, spin-polarised): from 21 s (170 k-points, cell with vacuum) to 2.1 min (1,870 k-points) on 16 vCPUs (AMD EPYC), summing to 15 min.", "r²SCAN+rVV10 relaxation in a fixed cell, 5 runs (6 atoms, 170 k-points, spin-polarised, cell with vacuum): from 25 s (5 steps) to 31 s (4 steps) on 16 vCPUs (AMD EPYC), summing to 2.3 min.", "r²SCAN+rVV10 single point with band energies, 5 runs (6 atoms, 170 k-points, spin-polarised, cell with vacuum): from 23 s (bands at 16 k-points) to 45 s (bands at 198 k-points) on 16 vCPUs (AMD EPYC), summing to 2.4 min.", "Together these used 5.3 vCPU-hours."]}}